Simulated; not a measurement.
{"formula": "Bi4Se5S", "space_group": "C2/m", "property": "orbital make-up of the electronic states", "method": {"name": "r²SCAN+rVV10, with Löwdin's projections of the states", "program": "our DFT code", "known_error": "In our tests on 61 crystals, our DFT code and VASP agreed within 0.05 eV on a centre and 1 point on a share nine times in ten, but another choice of orbitals often changes a share by 10 to 60% of itself, and typically moves a centre by 0.1 eV, or by 0.3 for an early metal's d and 0.7 for a metal's p."}, "notes": ["Our DFT code projects the states on free atoms' orbitals, made orthogonal by Löwdin's method, and our own script averages over energy, so counts and shares are approximate.", "A shell's centre is the mean energy of the middle 80% of its filled states, over all its element's atoms, and its marks are the means around their 10% and 90% points. Its count includes its share of the bonds, so a formally empty shell has one too.", "Energies are from the valence-band top, and states are counted down to −17 eV. A shell may have gaps between its marks, so its centre is a mean and needn't be a level. Weight in a distant band can pull a mark far out, and the centre too.", "The shares of the highest filled and the lowest empty state are means over any states that are degenerate with them. Those within 0.3 eV can differ, since a flatter band nearby can outweigh that state.", "The rest of the states lies in shells that aren't named, such as most elements' outer s, or in no orbital, as between the atoms.", "These states are calculated without spin–orbit coupling, which would split Bi 6p and Se 4p, and could mix or swap the make-up of the band edges.", "The remaining notes are on the crystal's structure and ground state.", "Without spin–orbit coupling, the gap in r²SCAN+rVV10 of a compound of Pb, Bi or Po can be far wider than the real one, as it is in PbTe and Bi₂Te₃.", "With spin–orbit coupling a gap in r²SCAN+rVV10 is usually too narrow, so it needn't be nearer the real one than the gap without."], "structure": {"cell": {"a": 18.18, "b": 4.14, "c": 8.152, "beta": 104.35}, "sites": [["Bi", "4i", 0.1759, 0, 0.591], ["Bi", "4i", 0.485, 0, 0.2377], ["Se", "2a", 0, 0, 0], ["Se", "4i", 0.3333, 0, 0.6702], ["Se", "4i", 0.3331, 0, 0.156], ["S", "2c", 0, 0, 0.5]], "relaxed_in": "r²SCAN+rVV10", "starting_structure": "a calculated one from the Alexandria database"}, "values": {"filled_shells": {"Bi 6s": {"electrons_per_atom": 2.0, "centre_eV": -10.4, "lower_mark_eV": -13.7, "upper_mark_eV": -3.9}, "Bi 6p": {"electrons_per_atom": 2.3, "centre_eV": null, "lower_mark_eV": null, "upper_mark_eV": -1.7}, "Se 4p": {"electrons_per_atom": 4.5, "centre_eV": -2.04, "lower_mark_eV": -4.9, "upper_mark_eV": -0.5}, "S 3p": {"electrons_per_atom": 4.7, "centre_eV": -3.06, "lower_mark_eV": -5.7, "upper_mark_eV": -1.2}}, "shares_within_0.3_eV_of_the_valence_band_top_percent": {"Se 4p": 81, "Bi 6s": 11, "Bi 6p": 4, "S 3p": 3, "the rest": 2}, "shares_within_0.3_eV_of_the_conduction_band_bottom_percent": {"Bi 6p": 61, "Se 4p": 19, "S 3p": 2, "Bi 6s": 1, "the rest": 17}, "shares_of_the_highest_filled_state_percent": {"Se 4p": 85, "Bi 6s": 11, "Bi 6p": 1, "S 3p": 1, "the rest": 2}, "shares_of_the_lowest_empty_state_percent": {"Bi 6p": 63, "Se 4p": 17, "Bi 6s": 1, "the rest": 19}}, "ground_state": {"method": "r²SCAN+rVV10", "program": "our DFT code", "energy_above_hull_meV_per_atom": 87, "magnetic_order": "none"}, "notes_on_the_results": {"notes": ["Part of Bi 6p lies far down, among the s bands, which pull its lower mark down to −11.3 eV, and can pull its centre too, which comes out at −4.03 eV, so neither is given as a value."]}, "run_times": {"this_property": ["Our DFT code, r²SCAN+rVV10 single point with density of states (10 atoms, 196 k-points, 1,372-point k-mesh for the density of states): 53 s on 16 vCPUs (AMD EPYC)."]}}